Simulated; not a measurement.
{"formula": "K3ReO2(CN)4", "space_group": "P-1", "property": "Seebeck coefficient against doping and temperature", "of": {"carriers": "holes"}, "method": {"name": "Boltzmann equation at a constant relaxation time, on HSE06's bands with spin–orbit coupling, as our own script fitted them to its levels and r²SCAN's", "program": "The DFT code and BoltzTraP2 26.3.1", "known_error": "In our only tests with gaps over 1 eV in r²SCAN, on three oxides and TiCoSb, whose gaps reach 2.2 eV, it fell short of all 14 measured coefficients, typically by a third."}, "notes": ["BoltzTraP2 interpolated the bands from 76 k-points that symmetry leaves distinct, and misses further points near the edges by about 1 meV.", "Each mass is that of one parabolic band with as many holes and the same conductivity or Seebeck coefficient.", "The values without an axis are for grains of all orientations side by side. In so low a symmetry the axes are the conductivity's principal ones, which are found anew at each doping and temperature.", "While one sign of carrier conducts, the coefficient depends on how the relaxation time changes with energy, and not on its length. The second set of values has scattering in proportion to the density of states, which in doped crystals missed measurements by more, nearly always falling short, and sometimes had the wrong sign.", "The highest power factor is sought among the dopings of 10¹⁷ to 10²¹ per cm³ that give the coefficient the carriers' own sign, and leave the Fermi level within 0.5 eV of the gap.", "Doping only moves the Fermi level in the static crystal's bands, which is crude at 10²¹ per cm³. Phonon drag and polarons are left out, and whether the crystal can be so doped or so heated isn't calculated.", "The remaining notes are on the crystal's structure and ground state.", "The gap in r²SCAN is typically 20 to 30% too narrow, by our tests."], "caution": "Some of these results are doubtful; see the notes after them.", "values": {"net_doping_per_cm3": [1e+18, 1e+19, 1e+20, 1e+21], "seebeck_coefficient_microvolt_per_K": {"300 K": [770, 572, 373, 167], "600 K": [774, 576, 376, 168], "900 K": [774, 575, 376, 166]}, "seebeck_coefficient_with_scattering_by_density_of_states_microvolt_per_K": {"300 K": [766, 567, 369, 170], "600 K": [779, 581, 382, 175], "900 K": [779, 580, 381, 172]}, "seebeck_coefficient_by_axis_microvolt_per_K": {"best conducting": {"300 K": [769, 570, 371, 165], "600 K": [774, 575, 376, 167], "900 K": [773, 574, 375, 166]}, "second": {"300 K": [774, 576, 377, 172], "600 K": [777, 579, 379, 171], "900 K": [776, 577, 378, 168]}, "third": {"300 K": [753, 554, 355, 143], "600 K": [758, 560, 360, 150], "900 K": [761, 563, 363, 153]}}, "conductivity_over_relaxation_time_1e18_per_ohm_m_s": {"300 K": [0.0013, 0.013, 0.13, 1.1], "600 K": [0.00074, 0.0074, 0.073, 0.66], "900 K": [0.00052, 0.0052, 0.052, 0.46]}, "conductivity_over_relaxation_time_by_axis_1e18_per_ohm_m_s": {"best conducting": {"300 K": [0.0021, 0.021, 0.21, 1.9], "600 K": [0.0012, 0.012, 0.12, 1.1], "900 K": [0.00086, 0.0086, 0.085, 0.76]}, "second": {"300 K": [0.0015, 0.015, 0.15, 1.3], "600 K": [0.0009, 0.009, 0.089, 0.8], "900 K": [0.00064, 0.0064, 0.063, 0.57]}, "third": {"300 K": [0.00019, 0.0019, 0.019, 0.16], "600 K": [9.9e-05, 0.00099, 0.0097, 0.083], "900 K": [6.5e-05, 0.00065, 0.0064, 0.055]}}, "fermi_level_below_the_valence_band_top_eV": {"300 K": [-0.19, -0.13, -0.07, -0.01], "600 K": [-0.42, -0.3, -0.18, -0.05], "900 K": [-0.65, -0.47, -0.29, -0.1]}, "conductivity_mass_in_electron_masses": {"300 K": [22, 22, 22, 25], "600 K": [38, 38, 38, 43], "900 K": [54, 54, 55, 61]}, "seebeck_mass_in_electron_masses": {"300 K": [8.5, 8.5, 8.4, 7.2], "600 K": [4.4, 4.4, 4.3, 3.6], "900 K": [2.9, 2.9, 2.9, 2.4]}, "highest_power_factor_over_relaxation_time_1e10_W_per_m_K2_s": {"300 K": 3.3, "600 K": 2.0, "900 K": 1.4}, "doping_at_that_power_factor_per_cm3": {"300 K": 7e+20, "600 K": 7e+20, "900 K": 7e+20}, "seebeck_coefficient_at_that_power_factor_microvolt_per_K": {"300 K": 199, "600 K": 208, "900 K": 207}, "gap_of_these_bands_eV": 3.88}, "structure": {"cell": {"a": 6.315, "b": 6.968, "c": 7.45, "alpha": 107.87, "beta": 110.14, "gamma": 104.72}, "sites": [["K", "1a", 0, 0, 0], ["K", "2i", 0.4588, 0.6648, 0.3032], ["Re", "1g", 0, 0.5, 0.5], ["C", "2i", 0.1007, 0.4022, 0.7487], ["C", "2i", 0.3259, 0.7935, 0.6712], ["O", "2i", 0.1608, 0.3643, 0.3897], ["N", "2i", 0.1549, 0.3421, 0.8808], ["N", "2i", 0.4914, 0.0521, 0.2532]], "relaxed_in": "r²SCAN", "starting_structure": "a measured one from the Crystallography Open Database"}, "ground_state": {"method": "r²SCAN", "program": "dft", "energy_above_hull_meV_per_atom": 126, "magnetic_order": "none"}, "notes_on_the_results": {"notes": ["The holes are so heavy that they may hop rather than move in bands, which the calculation assumes.", "The bands are r²SCAN's, corrected by a fit to HSE06's own levels at 46 k-points. Near the edges the fit misses a point that is left out of it by about 1 meV, on average.", "The bands have a gap of 3.88 eV, against a gap of 2.78 eV in r²SCAN with spin–orbit coupling.", "Within 0.3 eV of their top, the valence bands have maxima at the zone-boundary point k = (0.5, 0, 0) (one valley). Here k is in the reciprocal axes of the conventional cell. Valleys with a barrier of under 15 meV between them count as one.", "The remaining notes are on the crystal's structure and ground state.", "Learned potentials relaxed some other structures of this formula and put them higher, and DFT didn't calculate them, so one may still be lower."]}, "run_times": {"this_property": ["r²SCAN+SOC single point with band energies, 4 runs (14 atoms, 36 k-points): from 7 s (bands at 10 k-points) to 48 s (bands at 76 k-points) on 16 vCPUs, summing to 89 s.", "Gaussian-process model of a hybrid's correction to the bands, 3 runs: 1 s each on 4 vCPUs (AMD EPYC), summing to 3 s.", "HSE06+SOC single point with band energies, 2 runs (14 atoms, 18 k-points, light settings): 2.2 min (bands at 20 k-points) and 2.8 min (bands at 16 k-points) on 16 vCPUs (Intel Xeon).", "BoltzTraP2, band interpolation and Boltzmann transport (14 atoms, 4 bands, 76 irreducible k-points): 3 s on 4 vCPUs (AMD EPYC).", "BoltzTraP2, band interpolation and search for valleys (14 atoms, 4 bands, 76 irreducible k-points): 1 s on 4 vCPUs (AMD EPYC).", "Together these used 1.8 vCPU-hours."]}}